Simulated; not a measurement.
{"series": "A metal's adatom takes a ligand from the terrace and desorbs (the metal and its face: Ta on Ta(110); the element that it takes: F; the atoms of that element that it already has: 1; the atoms of that element on the cell's terrace: 1)", "what_changes": "its other ligands, which are O atoms", "about": "These values are gathered from the members' own records, and the series may have further members that aren't given here. A pair of members is compared in the methods that have both. The methods disagree on it if two put it in opposite orders, each by more than any stated margin, and it's otherwise too close to tell if one is within that margin. Signs are counted likewise. A percentage is null where the mean size is within the margin. Agreement between methods doesn't show that they're right.", "quantities": [{"quantity": "the barrier to the ligand's uptake, from the lowest earlier minimum, in eV", "methods_and_checks": ["Plane-wave PAW DFT on slabs in the DFT code, with no zero-point terms. A learned potential proposed the structures, r²SCAN+rVV10 converged them, and any other method is a single point on those. This sort of step hasn't been checked against measurements. In a related check of 14 measured bonds of H, O, Cl and I atoms to metals, r²SCAN+rVV10 overbound by a mean 12% (28% in the four with a halogen), where RPBE erred by 5%. RPBE has no dispersion term, so can put a state that dispersion binds, as it does a large adsorbed molecule, far too high. The methods' agreement is therefore also counted without it. Each member's path starts from just one arrangement. So a difference of several tenths of an eV, or as much as a barrier itself, may only reflect the side from which the ligand comes, or a missed path."], "members": [{"member": "0", "note": "Its own record lists a doubt. The barrier counts from before a move of 2.4 Å to the path's start, whose own saddle wasn't located. ", "r²SCAN+rVV10": 0.71, "rev-vdW-DF2": 0.56, "RPBE": 0.63}, {"member": "1", "note": "Its own record lists a doubt. The barrier counts from before a move of 1.9 Å to the path's start, whose own saddle wasn't located. Its path ends 0.34 eV above the lowest adsorbed product found. ", "r²SCAN+rVV10": 0.68, "rev-vdW-DF2": 0.67, "RPBE": 0.73}], "agreement": {"margin": 0.03, "all methods but RPBE": {"on_each_member's_sign": {"agree": 2, "disagree": 0}, "on_each_pair's_order": {"agree": 0, "disagree": 0, "too_close_to_tell": 1}}, "all methods": {"on_each_member's_sign": {"agree": 2, "disagree": 0}, "on_each_pair's_order": {"agree": 0, "disagree": 0, "too_close_to_tell": 1}}, "rev-vdW-DF2 against r²SCAN+rVV10": {"on_each_member's_sign": {"agree": 2, "disagree": 0}, "on_each_pair's_order": {"agree": 0, "disagree": 0, "too_close_to_tell": 1}, "mean_difference": -0.08, "mean_absolute_difference_as_percent_of_the_mean_size": 11.5, "mean_absolute_difference_in_changes_between_members_as_percent_of_their_mean_size": null}, "RPBE against r²SCAN+rVV10": {"on_each_member's_sign": {"agree": 2, "disagree": 0}, "on_each_pair's_order": {"agree": 0, "disagree": 0, "too_close_to_tell": 1}, "mean_difference": -0.015, "mean_absolute_difference_as_percent_of_the_mean_size": 9.4, "mean_absolute_difference_in_changes_between_members_as_percent_of_their_mean_size": null}}}, {"quantity": "the reaction energy of the ligand's uptake, to the lowest adsorbed product found, in eV", "methods_and_checks": ["Plane-wave PAW DFT on slabs in the DFT code, with no zero-point terms. A learned potential proposed the structures, r²SCAN+rVV10 converged them, and any other method is a single point on those. This sort of step hasn't been checked against measurements. In a related check of 14 measured bonds of H, O, Cl and I atoms to metals, r²SCAN+rVV10 overbound by a mean 12% (28% in the four with a halogen), where RPBE erred by 5%. RPBE has no dispersion term, so can put a state that dispersion binds, as it does a large adsorbed molecule, far too high. The methods' agreement is therefore also counted without it."], "members": [{"member": "0", "note": "Its own record lists a doubt.", "r²SCAN+rVV10": -0.34, "rev-vdW-DF2": -0.46, "RPBE": -0.36}, {"member": "1", "note": "Its own record lists a doubt.", "r²SCAN+rVV10": 0.32, "rev-vdW-DF2": 0.2, "RPBE": 0.1}], "agreement": {"margin": 0.03, "all methods but RPBE": {"on_each_member's_sign": {"agree": 2, "disagree": 0}, "on_each_pair's_order": {"agree": 1, "disagree": 0}}, "all methods": {"on_each_member's_sign": {"agree": 2, "disagree": 0}, "on_each_pair's_order": {"agree": 1, "disagree": 0}}, "rev-vdW-DF2 against r²SCAN+rVV10": {"on_each_member's_sign": {"agree": 2, "disagree": 0}, "on_each_pair's_order": {"agree": 1, "disagree": 0}, "mean_difference": -0.12, "mean_absolute_difference_as_percent_of_the_mean_size": 36.4, "mean_absolute_difference_in_changes_between_members_as_percent_of_their_mean_size": 0.0}, "RPBE against r²SCAN+rVV10": {"on_each_member's_sign": {"agree": 2, "disagree": 0}, "on_each_pair's_order": {"agree": 1, "disagree": 0}, "mean_difference": -0.12, "mean_absolute_difference_as_percent_of_the_mean_size": 36.4, "mean_absolute_difference_in_changes_between_members_as_percent_of_their_mean_size": 30.3}}}, {"quantity": "the desorption energy of the lowest adsorbed product found, in eV", "methods_and_checks": ["Plane-wave PAW DFT on slabs in the DFT code, with no zero-point terms. A learned potential proposed the structures, r²SCAN+rVV10 converged them, and any other method is a single point on those. This sort of step hasn't been checked against measurements. In a related check of 14 measured bonds of H, O, Cl and I atoms to metals, r²SCAN+rVV10 overbound by a mean 12% (28% in the four with a halogen), where RPBE erred by 5%. RPBE has no dispersion term, so can put a state that dispersion binds, as it does a large adsorbed molecule, far too high. The methods' agreement is therefore also counted without it."], "members": [{"member": "0", "note": "Its own record lists a doubt.", "r²SCAN+rVV10": 5.32, "rev-vdW-DF2": 5.16, "RPBE": 4.14}, {"member": "1", "note": "Its own record lists a doubt.", "r²SCAN+rVV10": 4.86, "rev-vdW-DF2": 4.31, "RPBE": 3.24}], "agreement": {"margin": 0.03, "all methods but RPBE": {"on_each_member's_sign": {"agree": 2, "disagree": 0}, "on_each_pair's_order": {"agree": 1, "disagree": 0}}, "all methods": {"on_each_member's_sign": {"agree": 2, "disagree": 0}, "on_each_pair's_order": {"agree": 1, "disagree": 0}}, "rev-vdW-DF2 against r²SCAN+rVV10": {"on_each_member's_sign": {"agree": 2, "disagree": 0}, "on_each_pair's_order": {"agree": 1, "disagree": 0}, "mean_difference": -0.355, "mean_absolute_difference_as_percent_of_the_mean_size": 7.0, "mean_absolute_difference_in_changes_between_members_as_percent_of_their_mean_size": 84.8}, "RPBE against r²SCAN+rVV10": {"on_each_member's_sign": {"agree": 2, "disagree": 0}, "on_each_pair's_order": {"agree": 1, "disagree": 0}, "mean_difference": -1.4, "mean_absolute_difference_as_percent_of_the_mean_size": 27.5, "mean_absolute_difference_in_changes_between_members_as_percent_of_their_mean_size": 95.7}}}, {"quantity": "the reaction energy, to the product in the gas, in eV", "methods_and_checks": ["Plane-wave PAW DFT on slabs in the DFT code, with no zero-point terms. A learned potential proposed the structures, r²SCAN+rVV10 converged them, and any other method is a single point on those. This sort of step hasn't been checked against measurements. In a related check of 14 measured bonds of H, O, Cl and I atoms to metals, r²SCAN+rVV10 overbound by a mean 12% (28% in the four with a halogen), where RPBE erred by 5%. RPBE has no dispersion term, so can put a state that dispersion binds, as it does a large adsorbed molecule, far too high. The methods' agreement is therefore also counted without it."], "members": [{"member": "0", "note": "Its own record lists a doubt.", "r²SCAN+rVV10": 4.98, "rev-vdW-DF2": 4.7, "RPBE": 3.79}, {"member": "1", "note": "Its own record lists a doubt.", "r²SCAN+rVV10": 5.18, "rev-vdW-DF2": 4.51, "RPBE": 3.34}], "agreement": {"margin": 0.03, "all methods but RPBE": {"on_each_member's_sign": {"agree": 2, "disagree": 0}, "on_each_pair's_order": {"agree": 0, "disagree": 1}}, "all methods": {"on_each_member's_sign": {"agree": 2, "disagree": 0}, "on_each_pair's_order": {"agree": 0, "disagree": 1}}, "rev-vdW-DF2 against r²SCAN+rVV10": {"on_each_member's_sign": {"agree": 2, "disagree": 0}, "on_each_pair's_order": {"agree": 0, "disagree": 1}, "mean_difference": -0.475, "mean_absolute_difference_as_percent_of_the_mean_size": 9.4, "mean_absolute_difference_in_changes_between_members_as_percent_of_their_mean_size": 195.0}, "RPBE against r²SCAN+rVV10": {"on_each_member's_sign": {"agree": 2, "disagree": 0}, "on_each_pair's_order": {"agree": 0, "disagree": 1}, "mean_difference": -1.52, "mean_absolute_difference_as_percent_of_the_mean_size": 29.8, "mean_absolute_difference_in_changes_between_members_as_percent_of_their_mean_size": 325.0}}}]}